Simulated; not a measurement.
{"formula": "Sr2Zn4AlGe3", "space_group": "P-4m2", "property": "orbital make-up of the electronic states", "method": {"name": "r²SCAN, with Löwdin's projections of the states", "program": "our DFT code", "known_error": "In our tests on 61 crystals, our DFT code and VASP agreed within 0.05 eV on a centre and 1 point on a share nine times in ten, but another choice of orbitals often changes a share by 10 to 60% of itself, and typically moves a centre by 0.1 eV, or by 0.3 for an early metal's d and 0.7 for a metal's p."}, "notes": ["Our DFT code projects the states on free atoms' orbitals, made orthogonal by Löwdin's method, and our own script averages over energy, so counts and shares are approximate.", "A shell's centre is the mean energy of the middle 80% of its filled states, over all its element's atoms, and its marks are the means around their 10% and 90% points. Its count includes its share of the bonds, so a formally empty shell has one too.", "In our tests against measurement (in arXiv:1505.05245 and arXiv:2007.11150), r²SCAN put the d states of Zn and Cd 1.6 to 3.2 eV too high.", "Energies are from the Fermi level, and states are counted down to −17 eV. A shell may have gaps between its marks, so its centre is a mean and needn't be a level. Weight in a distant band can pull a mark far out, and the centre too.", "Densities of states are of both spins, and are converged to about 5%, except beside narrow peaks and in dips. Those at the Fermi level are averaged over about 0.1 eV, so beside a steep edge they take in its tail.", "The rest of the states lies in shells that aren't named, such as most elements' outer s, or in no orbital, as between the atoms. Most metals' empty p shells aren't projected on, so their neighbours' counts and shares take in part of that weight.", "The empty d shell of Sr is projected on for the shares, and not for the counts.", "The d shell of Sr is wide enough to take in part of the neighbours' states, so its weight at the Fermi level can be too high."], "values": {"filled_shells": {"Zn 3d": {"electrons_per_atom": 10.0, "centre_eV": -7.78, "lower_mark_eV": -8.0, "upper_mark_eV": -7.5}, "Al 3p": {"electrons_per_atom": 2.7, "centre_eV": -3.07, "lower_mark_eV": -8.7, "upper_mark_eV": -0.6}, "Ge 4s": {"electrons_per_atom": 1.7, "centre_eV": -8.76, "lower_mark_eV": -10.5, "upper_mark_eV": -3.8}, "Ge 4p": {"electrons_per_atom": 3.9, "centre_eV": -2.89, "lower_mark_eV": -6.3, "upper_mark_eV": -0.9}}, "states_at_the_fermi_level_per_eV_per_atom": 0.22, "mean_states_per_eV_per_atom_in_ranges_from_the_fermi_level": {"−1.5 to 0 eV": 0.32, "−0.3 to 0 eV": 0.19, "0 to 0.3 eV": 0.24, "0 to 1.5 eV": 0.24}, "shares_at_the_fermi_level_percent": {"Ge 4p": 41, "Sr 4d": 19, "Al 3p": 16, "Ge 4s": 4, "Zn 3d": 2, "the rest": 18}, "states_at_the_fermi_level_per_eV_per_atom_of_its_element": {"Sr 4d": 0.21, "Zn 3d": 0.012, "Al 3p": 0.34, "Ge 4s": 0.032, "Ge 4p": 0.3}}, "structure": {"cell": {"a": 4.3, "c": 10.869}, "sites": [["Sr", "2g", 0, 0.5, 0.2444], ["Zn", "1a", 0, 0, 0], ["Zn", "1b", 0.5, 0.5, 0], ["Zn", "2g", 0, 0.5, 0.6367], ["Al", "1c", 0.5, 0.5, 0.5], ["Ge", "1d", 0, 0, 0.5], ["Ge", "2g", 0, 0.5, 0.8667]], "relaxed_in": "r²SCAN", "starting_structure": "a calculated one from the Alexandria database"}, "ground_state": {"method": "r²SCAN", "program": "our DFT code", "energy_above_hull_meV_per_atom": 23, "magnetic_order": "none"}, "notes_on_the_results": {"notes": ["Within 1.5 eV of the Fermi level the density of states, per eV and atom and averaged over about 0.1 eV, is highest (0.48) at the lower end of that range. Within 1.5 eV of the Fermi level it is lowest (0.035) at +0.55 eV."]}, "run_times": {"this_property": ["Our DFT code, r²SCAN single point with density of states, 2 runs (10 atoms, 256 k-points, 1,350-point k-mesh for the density of states): 28 to 29 s each on 16 vCPUs (AMD EPYC).", "Of these, the runs added for the analysis of the shells (methods run: r²SCAN) used 7.7 vCPU-minutes.", "Of these, the runs added for the analysis of the Fermi level (methods run: r²SCAN) used 7.5 vCPU-minutes.", "A calculation may also rest on runs that weren't added for it."]}}